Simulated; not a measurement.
{"formula": "Nd4Ni3O8", "space_group": "I4/mmm", "property": "effective masses", "method": {"name": "r²SCAN+U without spin–orbit coupling or phonons, as the bare bands' conductivity masses, averaged over each edge's carriers at 300 K", "program": "Our DFT code and BoltzTraP2 26.3.1"}, "notes": ["A carrier's mass is the harmonic mean over directions.", "The distance to the next band is the least at one k-point, among the states within 0.1 eV of the edge.", "Real 4f levels, which are left out, can lie within the gap, and then take the place of a band edge.", "The moments are held in their order, which a real crystal may have lost at 300 K. Another order, even of nearly the same energy, can halve or double a heavy mass.", "Values are capped at 50 mₑ. A heavier mass is only rough, and the interpolation's noise can make it far too light.", "These masses can depend strongly on the U, and with the same U two codes differed by a quarter in one of our tests. Real carriers in such a crystal may hop as small polarons, which are left out.", "The remaining notes are on the crystal's structure and ground state.", "Nd is calculated as trivalent, with its 4f electrons held in the core, so their moment and levels are left out. Its PAW file is pslibrary's, regenerated with an added f projector that was set by agreement with VASP.", "In our tests on oxides, the gap in r²SCAN with a U missed measured ones by 0.5 eV on average, and was about as often too wide as too narrow.", "r²SCAN+U can choose the wrong magnetic order, or give one to a crystal that really has none."], "caution": "Some of these results are doubtful; see the notes after them.", "values": {"electron_mass_mₑ": 2.3, "electron_masses_by_direction_mₑ": {"in the ab plane": 1.7, "along c": 9.2}, "electron_density_of_states_mass_mₑ": 2.3, "effective_density_of_conduction_states_at_300_K_per_cm3": 8.5e+19, "distance_to_the_next_conduction_band_of_its_spin_eV": 0.01, "hole_mass_mₑ": 8.9, "hole_masses_by_direction_mₑ": {"in the ab plane": 6.0, "along c": "over 50"}, "hole_density_of_states_mass_mₑ": 7.6, "effective_density_of_valence_states_at_300_K_per_cm3": 5.2e+20, "distance_to_the_next_valence_band_of_its_spin_eV": 0.16}, "structure": {"cell": {"a": 3.981, "c": 25.025}, "sites": [["Nd", "4e", 0, 0, 0.2987], ["Nd", "4e", 0, 0, 0.4337], ["Ni", "2a", 0, 0, 0], ["Ni", "4e", 0, 0, 0.1192], ["O", "4c", 0, 0.5, 0], ["O", "4d", 0, 0.5, 0.25], ["O", "8g", 0, 0.5, 0.1255]], "relaxed_in": "r²SCAN+U (U = 2.4 eV on Ni)", "starting_structure": "a measured one from the Crystallography Open Database"}, "ground_state": {"method": "r²SCAN+U", "program": "our DFT code", "energy_above_hull_meV_per_atom": 134, "magnetic_order_without_4f_moments": "antiferromagnetic"}, "notes_on_the_results": {"notes": ["Holes: 5.95 mₑ in the ab plane and 570 along c, with a harmonic mean of 8.88. Their density-of-states mass, with all bands and valleys, is 7.58 mₑ. At the edge's own wavevector, the next band of its spin lies 0.76 eV lower. Among the states within 0.1 eV of the edge, that vertical distance falls to about 0.16 eV.", "The magnetic cell is twice as large as the crystal's primitive cell. That folds the bands, so the next band can be the same one, brought from another wavevector.", "The remaining notes are on the crystal's structure and ground state.", "The lowest calculated mixture of competing phases rests on the fitted energy of Ni, with which that metal's compounds are usually off by 0.1 eV for each of its atoms, and seldom by over 0.3. Alloys and other metal-rich compounds of Ni are left out in r²SCAN+U, and one of them might lower the mixture."], "on_the_method": {"known_error": "We have no test on magnets or on bands as narrow as its holes', whose masses depend strongly on the functional and the U, and whose real carriers often hop as small polarons."}}, "run_times": {"this_property": ["Our DFT code, r²SCAN+U single point with band energies, 6 runs (30 atoms, 100 k-points, spin-polarised): from 25 s (bands at 1 k-point) to 3.1 min (bands at 320 k-points) on 16 vCPUs (AMD EPYC), summing to 8.9 min.", "BoltzTraP2, band interpolation and Boltzmann transport (30 atoms, 10 bands, 306 irreducible k-points): 4 s on 4 vCPUs (Intel Xeon).", "Together these used 2.4 vCPU-hours."]}}